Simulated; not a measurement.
{"formula": "HoPdZn", "space_group": "P-62m", "property": "orbital make-up of the electronic states", "method": {"name": "r²SCAN, with Löwdin's projections of the states", "program": "our DFT code", "known_error": "In our tests on 61 crystals, our DFT code and VASP agreed within 0.05 eV on a centre and 1 point on a share nine times in ten, but another choice of orbitals often changes a share by 10 to 60% of itself, and typically moves a centre by 0.1 eV, or by 0.3 for an early metal's d and 0.7 for a metal's p."}, "notes": ["Our DFT code projects the states on free atoms' orbitals, made orthogonal by Löwdin's method, and our own script averages over energy, so counts and shares are approximate.", "A shell's centre is the mean energy of the middle 80% of its filled states, over all its element's atoms, and its marks are the means around their 10% and 90% points. Its count includes its share of the bonds, so a formally empty shell has one too.", "In our tests against measurement (in arXiv:1505.05245 and arXiv:2007.11150), r²SCAN put the d states of Zn and Cd 1.6 to 3.2 eV too high.", "Energies are from the Fermi level, and states are counted down to −12 eV, or −17 for Ho 5d and Zn 3d. A shell may have gaps between its marks, so its centre is a mean and needn't be a level. Weight in a distant band can pull a mark far out, and the centre too.", "Densities of states are of both spins, and are converged to about 5%, except beside narrow peaks and in dips. Those at the Fermi level are averaged over about 0.1 eV, so beside a steep edge they take in its tail.", "The rest of the states lies in shells that aren't named, such as most elements' outer s, or in no orbital, as between the atoms. Most metals' empty p shells aren't projected on, so their neighbours' counts and shares take in part of that weight.", "The d shell of Ho is wide enough to take in part of the neighbours' states, so its weight in the filled states and at the Fermi level can be too high.", "The remaining notes are on the crystal's structure and ground state.", "A real form can lie above another if it is made at high pressure or temperature. DFT can also misrank two forms, as r²SCAN puts rutile above anatase, and hcp Co above bcc.", "Ho is calculated as trivalent, with its 4f electrons held in the core, so their moment and levels are left out. Its PAW file is pslibrary's, regenerated with an added f projector that was set by agreement with VASP."], "caution": "The crystal's structure or ground state is in some doubt; see the notes after the results.", "values": {"filled_shells": {"Ho 5d": {"electrons_per_atom": 2.3, "centre_eV": -2.47, "lower_mark_eV": -5.4, "upper_mark_eV": -0.2}, "Pd 4d": {"electrons_per_atom": 9.4, "centre_eV": -3.62, "lower_mark_eV": -4.6, "upper_mark_eV": -2.7}, "Zn 3d": {"electrons_per_atom": 10.0, "centre_eV": -7.31, "lower_mark_eV": -7.5, "upper_mark_eV": -7.1}}, "states_at_the_fermi_level_per_eV_per_atom": 0.68, "mean_states_per_eV_per_atom_in_ranges_from_the_fermi_level": {"−1.5 to 0 eV": 0.41, "−0.3 to 0 eV": 0.57, "0 to 0.3 eV": 0.63, "0 to 1.5 eV": 0.55}, "shares_at_the_fermi_level_percent": {"Ho 5d": 55, "Pd 4d": 8, "the rest": 37}, "states_at_the_fermi_level_per_eV_per_atom_of_its_element": {"Ho 5d": 1.11, "Pd 4d": 0.15, "Zn 3d": 0.008}}, "structure": {"cell": {"a": 7.216, "c": 3.809}, "sites": [["Ho", "3f", 0.4049, 0, 0], ["Pd", "1a", 0, 0, 0], ["Pd", "2d", "1/3", "2/3", 0.5], ["Zn", "3g", 0.7491, 0, 0.5]], "relaxed_in": "r²SCAN", "starting_structure": "a calculated one from the Materials Project"}, "ground_state": {"method": "r²SCAN", "program": "our DFT code", "energy_above_hull_meV_per_atom": 13, "magnetic_order_without_4f_moments": "none"}, "notes_on_the_results": {"notes": ["Within 1.5 eV of the Fermi level the density of states, per eV and atom and averaged over about 0.1 eV, is highest (0.78) at +0.70 eV. It stays above half of that from −0.68 to +1.33 eV. Within 1.5 eV of the Fermi level it is lowest (0.18) at −1.00 eV.", "The remaining notes are on the crystal's structure and ground state.", "The crystal lies 13 meV per atom above another structure of this formula, one built by analogy with a form of YPdZn, in space group Pnma."]}, "run_times": {"this_property": ["Our DFT code, r²SCAN single point with density of states (9 atoms, 324 k-points, 2,057-point k-mesh for the density of states): 28 s on 16 vCPUs (AMD EPYC)."]}}